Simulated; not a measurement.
{"formula": "Li2PuGeSe4", "space_group": "P2/m", "property": "effective masses", "method": {"name": "r²SCAN without spin–orbit coupling or phonons, as the bare bands' conductivity masses, averaged over each edge's carriers at 300 K", "program": "The DFT code and BoltzTraP2 26.3.1", "known_error": "We have no test on magnets or on bands as narrow as its electrons', whose masses depend strongly on the functional, and whose real carriers often hop as small polarons."}, "notes": ["A carrier's mass is the harmonic mean over directions.", "The distance to the next band is the least at one k-point, among the states within 0.1 eV of the edge.", "The moments are held in their order, which a real crystal may have lost at 300 K. Another order, even of nearly the same energy, can halve or double a heavy mass.", "The magnetic cell is 4 times as large as the crystal's primitive cell. That folds the bands, so the next band can be the same one, brought from another wavevector.", "In reality an actinide's 5f bands are much changed by spin–orbit coupling and by correlation, which are left out, so the figures for any edge that is made of them are only a rough guide.", "The remaining notes are on the crystal's structure and ground state.", "A partly filled 5f shell has several states in r²SCAN, and a calculation can end in one that is up to 0.1 eV per atom above the lowest, with another gap and another ranking of the magnetic orders.", "r²SCAN puts the filled 5f levels of plutonium too high and the empty ones too low, so the real gap may be much wider than r²SCAN's.", "r²SCAN can choose the wrong magnetic order, or give one to a crystal that really has none."], "caution": "Some of these results are doubtful; see the notes after them.", "structure": {"cell": {"a": 6.767, "b": 4.056, "c": 7.016, "beta": 109.88}, "sites": [["Li", "1a", 0, 0, 0], ["Li", "1f", 0, 0.5, 0.5], ["Pu", "1e", 0.5, 0.5, 0], ["Ge", "1g", 0.5, 0, 0.5], ["Se", "2m", 0.2494, 0, 0.7452], ["Se", "2n", 0.2562, 0.5, 0.2512]], "relaxed_in": "r²SCAN", "starting_structure": "a calculated one from the Alexandria database"}, "values": {"electron_mass_mₑ": 8.5, "electron_masses_by_direction_mₑ": {"at 15° from the normal to the bc plane": 6.0, "at 15° from c": 11, "along b": 11}, "electron_density_of_states_mass_mₑ": 11, "effective_density_of_conduction_states_at_300_K_per_cm3": 9e+20, "distance_to_the_next_conduction_band_of_its_spin_eV": 0.0, "hole_mass_mₑ": 0.88, "hole_masses_by_direction_mₑ": {"at 2° from c": 0.68, "along b": 0.76, "at 2° from the normal to the bc plane": 1.6}, "hole_density_of_states_mass_mₑ": 3.1, "effective_density_of_valence_states_at_300_K_per_cm3": 1.3e+20, "distance_to_the_next_valence_band_of_its_spin_eV": 0.0}, "ground_state": {"method": "r²SCAN", "program": "dft", "energy_above_hull_meV_per_atom": 91, "magnetic_order": "antiferromagnetic"}, "notes_on_the_results": {"notes": ["HSE06 leaves no gap, so the real crystal may be a semimetal without these band edges.", "The remaining notes are on the crystal's structure and ground state.", "The ground state's moments on plutonium are the spins alone, without the orbital moments that spin–orbit coupling brings. The real moments on plutonium, and their order, may be quite different, or they may vanish.", "The ground state's band edges weren't searched for again with spin–orbit coupling, so its gap with that may be too wide."]}, "run_times": {"this_property": ["r²SCAN single point with band energies, 7 runs (32 atoms, 96 k-points, spin-polarised): from 3.1 min (bands at 1 k-point) to 18 min (bands at 320 k-points) on 16 vCPUs, summing to 57 min.", "BoltzTraP2, band interpolation and Boltzmann transport (32 atoms, 20 bands, 703 irreducible k-points): 23 s on 4 vCPUs (AMD EPYC).", "Together these used 15 vCPU-hours."]}}